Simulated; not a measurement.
{"film": "amorphous TiO₂", "guest": "Sr", "method": "Plane-wave PAW DFT in our DFT code, at Γ, in fixed periodic cells with one added atom of the guest. Many starts were proposed by a learned potential, and r²SCAN found every structure here, with a cutoff of 330 eV, coarse grids and a held total spin. Energies are single points at those structures, with a free spin and the program's search for lower electronic states, in r²SCAN, r²SCAN+rVV10 and PBEsol at 570 eV, and in HSE06 and DD-PBE0 at 510 eV. (The cutoffs are smooth, and the program's warnings quote their upper ends, 10% higher.) Another method may prefer another site, spin or path than r²SCAN's. DD-PBE0 is PBE0 with 1/ε∞ of exact exchange, here 0.18. A full shell with a wide gap was tested for a magnetic state only in r²SCAN. There is no spin–orbit coupling, and no thermal or zero-point term. A cell's highest filled and lowest empty Kohn–Sham levels are given where they lie at the guest, shifted for its images, which can put them outside the gap.", "cells": "The film is modelled by 6 periodic cells, with no surface, which were chosen from 8 for a low energy and a wide gap. First the learned potential PET-MAD-S 1.6 quenched them from the melt at a median rate of about 50 K/ps, with springs to keep hot anions from pairing. r²SCAN, in an earlier build of our DFT code, then aged each by keeping whichever of over 100 local disturbances lowered it, and r²SCAN+rVV10 relaxed it to zero stress. This record uses 3 of them.", "check_against_measurements": "We found no measured energy of solution or charge level to check these against. Ten ions' bonds in silica, two silicate glasses and As₂Se₃ were a mean of 3.7% from those in X-ray absorption, and mostly too long, which missed our mark of 3%. The measured ions have compensating charges nearby, which these lack, and six are in a glass of another composition.", "known_errors": "Cells scatter by a median 0.14 eV, and in 10 trials another seed's first search moved the stablest energy by a mean of 0.15 eV (each about 6% of a typical one), and at worst by 0.65 eV. In cells four times as large, 9 energies at charge +1 moved by a mean of 0.02 eV (about 1%), 16 at +2 by 0.10 eV (2%), and 10 at higher charges by 0.25 eV (5%), and at worst by 0.53 eV. About a tenth of charged sites have a potential that is centred away from the guest, and can be further off. VASP's r²SCAN, at the same structures, differed from 21 energies of solution by a mean of 0.04 eV (1.5%). A search twice as hard found a site over 0.1 eV lower for 16 of 81 charges, and ended that much higher for 3. Real films have rarer and deeper sites, and other defects, than a few small cells do, and their density may differ.", "film_alone": {"atoms_in_a_cell": {"O": 72, "Ti": 36}, "density_g_per_cm3": 3.83, "r²SCAN_permittivity_at_Γ_as_a_median_of_three_cells": {"static": 33.0, "optical": 5.44}, "gap_at_Γ_eV": {"r²SCAN": 3.01, "r²SCAN+rVV10": 3.01, "PBEsol": 2.63, "HSE06": 4.2, "DD-PBE0": 4.3}}, "definitions": "An energy of solution is that of moving one atom from its own crystal (fcc Sr, relaxed in each semilocal method on a dense mesh), or from the vacuum, to the lowest site found in a cell. Any electrons go to or from the middle of that method's gap. A real contact sets another Fermi level, and each eV higher adds the charge × 1 eV, so a negative energy needn't mean that the metal dissolves. A charge is the whole cell's, and needn't be the guest's oxidation state. Its images are corrected by Kumagai and Oba's scheme. Charges from 0 to +2 were tried. A learned potential relaxed over 100 starts in a cell, in its voids and its bonds, and at each charge r²SCAN relaxed the lowest few and some others. In cell 1 r²SCAN also started from low sites found there for Ca. In cell 2 r²SCAN also started from low sites found there for Ca and Sn. In cell 3 r²SCAN also started from low sites found there for Sn and Ca. The guest replaces no atom, so a slow reaction with the film could end lower. A charge has values only if r²SCAN leaves no loose electron, hole or spin in the film in at least half of the cells, though the film's own bonds may take up or give a pair of electrons. A level under 0 or over the gap lies in a band. Two of the film's atoms count as bonded up to 0.33 Å over their covalent radii's sum, unless both are Si, Ge, B or P and they share two or more N, O or C neighbours. A bond is listed as broken or made only if their distance also changes by over 0.5 Å, and a metal's contacts with metals, Si or Ge aren't listed.", "stablest_charge_at_mid-gap": {"r²SCAN": "+2", "r²SCAN+rVV10": "+2", "PBEsol": "+2", "HSE06": "+2", "DD-PBE0": "+2"}, "its_mean_energy_of_solution_eV": {"from_its_crystal": {"r²SCAN": -7.05, "r²SCAN+rVV10": -7.33, "PBEsol": -6.67}, "from_the_free_atom": {"r²SCAN": -8.88, "r²SCAN+rVV10": -9.31, "PBEsol": -8.48, "HSE06": -8.58, "DD-PBE0": -8.37}}, "methods_agree_on": {"the_sign_from_its_crystal": true, "the_sign_from_the_free_atom": true}, "by_charge": {"+2": {"mean_from_its_crystal_eV": {"r²SCAN": -7.05, "r²SCAN+rVV10": -7.33, "PBEsol": -6.67}, "mean_from_the_free_atom_eV": {"r²SCAN": -8.88, "r²SCAN+rVV10": -9.31, "PBEsol": -8.48, "HSE06": -8.58, "DD-PBE0": -8.37}, "r²SCAN_lowest_sites": {"cell 1": {"from_its_crystal_eV": -6.79, "charge_correction_in_that_eV": 0.38, "film's_bonds_changed": "none", "neighbours_Å": "O 2.38, O 2.42, O 2.50, O 2.59, O 2.65, O 2.85, O 2.95, O 3.02", "guest's_Bader_charge_e": 1.68, "cell's_moment_μB": 0, "atoms_within_3.6_Å_of_the_guest_xyz": "O -0.54 -0.78 -2.18; O 0.72 -1.48 1.77; O 2.07 1.40 -0.10; O -0.26 2.41 0.91; O -2.57 0.60 0.23; O -1.73 -1.05 2.00; O -1.32 2.10 -1.61; O 1.07 0.86 2.69; Ti -0.10 -0.74 3.27; Ti -2.18 2.59 0.04; O 2.91 -0.54 -1.66; Ti 1.23 3.18 0.33; Ti -1.40 0.67 -3.10"}, "cell 2": {"from_its_crystal_eV": -6.91, "charge_correction_in_that_eV": 0.31, "film's_bonds_changed": {"broken": {"Ti–O": 2}, "made": {"Ti–O": 1}}, "neighbours_Å": "O 2.50, O 2.58, O 2.59, O 2.61, O 2.69, O 2.77, O 2.78, O 2.88", "guest's_Bader_charge_e": 1.67, "cell's_moment_μB": 0, "atoms_within_3.6_Å_of_the_guest_xyz": "O 1.80 0.96 -1.44; O 2.41 -0.35 0.85; O 0.62 -0.04 2.52; O -1.42 -2.19 -0.05; O -0.38 -1.21 -2.37; O -2.61 -0.11 -0.94; O -1.74 1.41 1.65; O 1.53 2.10 1.25; Ti -1.00 0.30 3.03; O -2.13 -1.08 2.17; Ti -3.13 -1.03 0.55; Ti 2.21 2.53 -0.57; O 2.40 -1.58 -1.86; Ti -2.15 -0.51 -2.65; Ti 3.37 -0.18 -0.80; Ti -0.90 -3.09 -1.44; Ti 2.42 0.87 2.46"}, "cell 3": {"from_its_crystal_eV": -7.47, "charge_correction_in_that_eV": 0.29, "film's_bonds_changed": {"broken": {"Ti–O": 11}, "made": {"Ti–O": 12}}, "neighbours_Å": "O 2.43, O 2.46, O 2.51, O 2.51, O 2.52, O 2.55, O 2.77, O 3.09, O 3.10, O 3.19", "guest's_Bader_charge_e": 1.66, "cell's_moment_μB": 0, "atoms_within_3.6_Å_of_the_guest_xyz": "O 1.73 0.09 1.70; O -1.46 -0.49 1.92; O -1.65 1.79 0.59; O 1.41 1.83 -0.98; O 1.78 -1.64 -0.69; O -0.63 -1.38 -2.04; O -1.11 1.15 -2.27; O -3.02 -0.42 -0.52; O 0.38 -2.16 2.19; O 1.29 0.08 -2.91; Ti 1.20 -1.79 -2.47; O -1.26 -3.03 -0.31; Ti 0.52 1.97 -2.63; Ti -2.05 1.20 2.35; Ti -2.30 -0.20 -2.42"}}}}, "charges_with_no_value": {"0": "In r²SCAN an electron lies in the film, away from the guest, in most or all of the cells.", "+1": "In r²SCAN an electron lies in the film, away from the guest, in most or all of the cells."}, "run_times": ["the guest's starting places, by geometry alone, 3 runs: 7 to 10 s each on 4 vCPUs (AMD EPYC 9755).", "relaxations with a learned potential, and not DFT, 18 runs (109 atoms): 4 to 21 s each on one shared H100.", "relaxations at each charge, in r²SCAN at the searches' cutoff, in our DFT code, 3 runs (109 atoms): 36 to 44 s each on one H100.", "relaxations at each charge, in r²SCAN at the searches' cutoff, in our DFT code, 4 runs (109 atoms): 2 to 97 s each on 4 vCPUs (AMD EPYC 9755).", "single points in r²SCAN, then r²SCAN+rVV10, then PBEsol, with the search for lower states, in our DFT code, 6 runs (108 to 109 atoms): 77 to 189 s each on 8 vCPUs (AMD EPYC, AMD EPYC 9755).", "single points in HSE06, then DD-PBE0, with the search for lower states, in our DFT code, 3 runs (108 atoms): 14 to 15 s each on one H200.", "relaxations of the film with the guest taken out, in r²SCAN at the searches' cutoff, in our DFT code, 3 runs (108 atoms): 61 to 106 s each on 4 vCPUs (AMD EPYC 9755).", "single points in HSE06, then DD-PBE0, with the search for lower states, in our DFT code, 3 runs (109 atoms): 18 to 23 s each on one H100.", "single points in r²SCAN, with the search for lower states, in our DFT code, 2 runs (108 atoms): 106 to 109 s each on 8 vCPUs (AMD EPYC 9755).", "the free atom in r²SCAN, in our DFT code (1 atoms): 42 s on 8 vCPUs (AMD EPYC).", "the free atom in r²SCAN+rVV10, in our DFT code (1 atoms): 44 s on 8 vCPUs (AMD EPYC).", "the free atom in PBEsol, in our DFT code (1 atoms): 8 s on 8 vCPUs (AMD EPYC).", "the free atom in HSE06, in our DFT code (1 atoms): 36 s on 8 vCPUs (AMD EPYC).", "the free atom in DD-PBE0, in our DFT code (1 atoms): 36 s on 8 vCPUs (AMD EPYC 9755).", "the guest's own crystal, relaxed in r²SCAN, in our DFT code (1 atoms): 41 s on 8 vCPUs (AMD EPYC).", "the guest's own crystal, relaxed in r²SCAN+rVV10, in our DFT code (1 atoms): 44 s on 8 vCPUs (AMD EPYC).", "the guest's own crystal, relaxed in PBEsol, in our DFT code (1 atoms): 12 s on 8 vCPUs (AMD EPYC)."]}